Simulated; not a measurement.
{"property": "capture of carriers at a defect's level", "host": "monoclinic HfO₂", "formula": "HfO2", "space_group": "P2_1/c", "defect": "Ti on a site of Hf next to a vacancy of O", "symbol": "Ti_Hf–v_O", "level": "(+1/0)", "series": ["Capture at the levels of Ti_Hf–v_O in monoclinic HfO₂", "Capture at the (+1/0) level of Ti_Hf in monoclinic HfO₂, alone and with a neighbouring defect", "Capture at the (+1/0) level of v_O in monoclinic HfO₂, alone and with a neighbouring defect"], "method": "Every value is calculated by DFT, and not measured, in our plane-wave PAW DFT code. Each is under its method's name: the screened hybrid HSE06; DD-r²SCAN, which is r²SCAN with a share of 1/ε∞ = 0.22 of unscreened exact exchange; the middle-range hybrid HISS; or plain r²SCAN, whose gap is too narrow. The cell has 144 sites, on r²SCAN's lattice, with one mean-value k-point and smooth cutoffs centred on 510 eV (HSE06 and HISS) and 540 eV (DD-r²SCAN and r²SCAN). Each charge's start came from a search of many sites, shapes and spins in r²SCAN and HSE06, on an earlier build. HSE06 relaxed those starts. To find two states that a downhill path joins, one charge's structure is then given the other charge and relaxed. Each method relaxed both states at those spins, and followed each along the line through the minima, with closed shells kept unpolarised. Lower electronic states were searched for at both minima's structures, and not at the other points. The points take a looser SCF tolerance than the default, which moved a test's energy by under 0.2 meV. Where the carrier leaves its orbital on the defect, the difference of the two curves is extended as a straight line. Levels have Kumagai and Oba's correction (Phys. Rev. B 89, 195205), and count from that method's own band edges. The ions beyond the cell are added, as a second vibration that a point charge displaces, to the relaxation energies, Huang–Rhys factors, light, barriers and cross-sections. Cross-sections follow Alkauskas, Yan and Van de Walle (Phys. Rev. B 90, 075202), on each method's anharmonic curves. All take HSE06's electron–phonon coupling with the bands within 26 meV of the edge, uncorrected for the cell's charge, and a point charge's Sommerfeld factor at HSE06's harmonic mean mass. That analysis is by our own code. There is no spin–orbit coupling, dispersion term, vibrational entropy or narrowing of the gap by vibrations.", "lab_check": {"result": "This kind missed most of the marks that were set before it was compared with measurements. Only its levels passed. The figures are HSE06's, mostly for Si, Ge and GaN, and no gate oxide or silicon nitride was checked.", "levels": "Passed in HSE06 and DD-r²SCAN, and missed in the other two. 55 of 57 were found, and missed by 0.13 eV on average (10% of the gap), and by up to 0.67. DD-r²SCAN's missed by 0.13, HISS's by 0.18 and r²SCAN's by 0.28. Differences within a host missed by 0.14 eV, which is 90% of their mean size, though those over 0.2 eV had the right sign in 93% of pairs. The only three in oxides (Ga₂O₃ and ZnO) were all about 0.4 eV too shallow (34 to 71% of their depth). HSE06's gaps of GaN and AlN are 8% too narrow, and the other hybrids' 5 to 16% too wide. Oxides' gaps may be further off.", "relaxation_energies": "Missed. 20 were too large by 0.17 eV on average (53% of the measured mean), as an offset and not a factor, and the other hybrids' were larger still. In GaN about 0.07 eV of that comes from how the measured ones are defined. Changes within a host were good to 28%, and those over 0.1 eV had the right sign in 96% of pairs. Ten phonon energies were 37% too low, largely as they leave out the ions beyond the cell.", "light": "Missed. All 16 energies were too low, by 0.45 eV on average (17%; DD-r²SCAN's missed by 12% and HISS's by 11%) and by up to 1.3 in ZnO, though changes over 0.2 eV within a host all had the right sign. Ten widths in GaN were within 11% on average, but their order was unreliable.", "cross_sections": "Missed badly. 30 of 44 got a value. The 16 that release under three times their relaxation energy were off by a median factor of 10, and by up to 10⁵. The other 14 were off by a median factor of about 6,000, and by up to 10¹⁰ or more, nearly all too low, as were all 7 at attractive centres.", "barriers": "Missed. The cross-sections' own had a value for only 11, which missed by 0.02 eV on average, or as much as their size. Of the 16 classical barriers on the curves, 8 were under 0.1 eV, and the rest were 0.12 to 2.3 eV. So a high barrier or a small cross-section here doesn't show that the real capture is slow."}, "known_error": "A random sample, of 69 levels of 25 defects, was repeated in HSE06 in a cell about twice as large, at one k-point. In gaps over 2 eV the levels moved by 0.3% of the gap on average, the relaxation energies by 1.5% of their mean and the barriers by 5% of theirs. In narrower gaps those were 1.3%, 7% and 27%, the last mostly in a few cases. Cross-sections typically moved under twofold, but at worst by over 10⁵ (in Ge). By the later, fuller set of those repeats, about one in nine distances between the minima, and one in seven Huang–Rhys factors, moved by 10% or more. Searching 26 crossings in all coordinates changed their barriers by about 20% of their mean, and lowered 5 by over 0.1 eV. In a small cell, VASP's HSE06 repeated 172 sums of the two relaxation energies to 0.3% of their mean in the wider gaps, and to 0.5% in the narrower. In one more it ended in another electronic state, and was 55% higher. A barrier that rests on an extended curve is rough. Searching 61 defects again, with three times the random moves, found a lower state at 7 of their 183 stable charges (4%).", "definitions": "Q is the mass-weighted distance along the straight line from the higher charge's minimum (x = 0) to the lower's (x = 1). A charge's relaxation energy is its energy at the other's structure above its own minimum. Its phonon energy is from the cell's curvature along Q about that minimum, and its Huang–Rhys factor counts the phonons in its relaxation. A barrier on the curves is the least classical energy at which the two states meet, with the carrier at its band's edge. Tunnelling or a crossing off the line can make a real activation energy far lower, and a repulsive centre's field adds to it. Marcus's is (released − λ)²/4λ, for the mean relaxation energy λ, where the two are within twofold. A capture is inverted if it releases more than the final charge's relaxation energy. Light's energies are vertical ones, between the level and that band's edge. They're given where they lie in the gap and both charges keep the carrier on the defect, and don't show that it glows. A width is at half height, for a Gaussian. It takes one vibration along the line for all those in the cell, and so is narrower than they would give wherever soft and stiff ones both take part. A cross-section is for direct capture by many phonons alone, into one final structure, and is the coefficient over √(3kT/m), with the density-of-states mass. It leaves out capture through excited or hydrogen-like states, other vibrations, Auger capture and light, so a real one can be far larger. The carrier is taken to be in its band, though many oxides trap holes by themselves. A host's atom between the sites, with an empty site beside it, has sometimes just swung aside by about 1 Å, with its bonds whole. A small v is a vacancy.", "notes_with_values_in_HSE06_unless_they_name_another_method": ["In this host HSE06 traps a hole with no defect, about 0.11 eV from its band's edge. So a defect binds one only by as much as its level is deeper than that.", "Some of these results are doubtful; see the notes after them."], "band_gap_eV": {"HSE06": 5.72, "DD-r²SCAN": 6.58, "HISS": 6.58, "r²SCAN": 4.59}, "level_above_valence_band_eV": {"HSE06": 4.18, "DD-r²SCAN": 4.59, "HISS": 4.77, "r²SCAN": 3.44}, "distance_between_the_minima_u½Å": {"HSE06": 2.79, "DD-r²SCAN": 2.8, "HISS": 2.98, "r²SCAN": 2.19}, "longest_move_of_an_atom_Å": {"HSE06": 0.19, "DD-r²SCAN": 0.2, "HISS": 0.21, "r²SCAN": 0.14}, "part_of_each_relaxation_energy_from_ions_beyond_the_cell_eV": 0.28, "states": [{"charge": 1, "net_spin_μB": 1, "structure_in_HSE06": "One Ti lies on a 7-fold site of Hf, with 6 O at 1.95 to 2.27 Å. A 3-fold site of O is empty, 2.28 Å from the Ti.", "relaxation_energy_eV": {"HSE06": 1.05, "DD-r²SCAN": 1.1, "HISS": 1.22, "r²SCAN": 0.88}, "phonon_energy_meV": {"HSE06": 29, "DD-r²SCAN": 30, "HISS": 30, "r²SCAN": 33}, "Huang_Rhys_factor": {"HSE06": 30.0, "DD-r²SCAN": 30.0, "HISS": 34.0, "r²SCAN": 22.0}}, {"charge": 0, "net_spin_μB": 2, "structure_in_HSE06": "One Ti lies on a 7-fold site of Hf, with 6 O at 2.03 to 2.26 Å. A 3-fold site of O is empty, 2.10 Å from the Ti.", "relaxation_energy_eV": {"HSE06": 1.05, "DD-r²SCAN": 1.1, "HISS": 1.18, "r²SCAN": 0.84}, "phonon_energy_meV": {"HSE06": 30, "DD-r²SCAN": 30, "HISS": 30, "r²SCAN": 32}, "Huang_Rhys_factor": {"HSE06": 29.0, "DD-r²SCAN": 30.0, "HISS": 33.0, "r²SCAN": 21.0}}], "electron_capture": {"reaction": "Ti_Hf–v_O(+1) + e⁻ → Ti_Hf–v_O(0)", "centre": "attractive", "energy_released_eV": {"HSE06": 1.54, "DD-r²SCAN": 1.99, "HISS": 1.8, "r²SCAN": 1.15}, "barrier_rests_on_an_extended_curve_in": "r²SCAN", "barrier_on_the_curves_eV": {"HSE06": 0.07, "r²SCAN": 0.03}, "Marcus's_barrier_eV": {"HSE06": 0.06, "DD-r²SCAN": 0.18, "HISS": 0.08, "r²SCAN": 0.02}, "emitted_light_eV": {"HSE06": 0.49, "DD-r²SCAN": 0.9, "HISS": 0.62, "r²SCAN": 0.31}, "its_width_at_0_K_eV": {"DD-r²SCAN": 0.5}, "absorbed_light_that_frees_the_carrier_eV": {"HSE06": 2.59, "DD-r²SCAN": 3.09, "HISS": 3.02, "r²SCAN": 2.03}, "doubts_on_the_cross_section": "A value over 2.7e-14 cm² passes what s-wave scattering allows at 300 K, so it only shows that the capture is very fast.", "direct_multiphonon_cross_section_at_300_K_cm²": {"HSE06": 4.9e-14, "DD-r²SCAN": 1.3e-15, "HISS": 2.1e-14, "r²SCAN": 8e-14}, "its_range_among_the_hybrids_in_decades": 1.6, "in_HSE06": {"coupling_eV_per_u½Å": 0.032, "coupling_taken_at": "Ti_Hf–v_O(0)", "Sommerfeld_factor_at_300_K": 10.0, "coefficient_at_300_K_cm³_per_s": 4.6e-07, "cross_section_cm²": {"150 K": 6.4e-14, "450 K": 4.5e-14}, "its_activation_energy_near_300_K_eV": -0.01}}, "hole_capture": {"reaction": "Ti_Hf–v_O(0) + h⁺ → Ti_Hf–v_O(+1)", "centre": "neutral", "energy_released_eV": {"HSE06": 4.18, "DD-r²SCAN": 4.59, "HISS": 4.77, "r²SCAN": 3.44}, "barrier_on_the_curves_eV": {"HSE06": "over 2.5", "DD-r²SCAN": "over 2.5", "HISS": "over 2.5"}, "Marcus's_barrier_eV": {"HSE06": 2.32, "DD-r²SCAN": "over 2.5", "HISS": "over 2.5", "r²SCAN": 1.93}, "emitted_light_eV": {"HSE06": 3.13, "DD-r²SCAN": 3.49, "HISS": 3.55, "r²SCAN": 2.56}, "its_width_at_0_K_eV": {"HSE06": 0.5, "DD-r²SCAN": 0.51, "HISS": 0.52, "r²SCAN": 0.48}, "absorbed_light_that_frees_the_carrier_eV": {"HSE06": 5.23, "DD-r²SCAN": 5.68, "HISS": 5.95, "r²SCAN": 4.28}, "doubts_on_the_cross_section": "In HSE06 the capture releases over three times its relaxation energy, where one vibration gives far too little, and other routes usually take over.", "direct_multiphonon_cross_section_at_300_K_cm²": {"HSE06": "under 1e-24", "DD-r²SCAN": "under 1e-24", "HISS": "under 1e-24", "r²SCAN": "under 1e-24"}, "in_HSE06": {"coupling_eV_per_u½Å": 0.019, "coupling_taken_at": "Ti_Hf–v_O(+1)", "Sommerfeld_factor_at_300_K": 1.0}}, "agreement_between_methods": {"the_level_lies": {"in the gap's upper half": "HSE06, DD-r²SCAN, HISS and r²SCAN"}, "the_lower_barrier_on_the_curves_is": {"the electron's": "HSE06, DD-r²SCAN, HISS and r²SCAN"}, "the_electron's_capture_is": {"inverted": "HSE06, DD-r²SCAN, HISS and r²SCAN"}, "the_hole's_capture_is": {"inverted": "HSE06, DD-r²SCAN, HISS and r²SCAN"}, "range_of_λ_among_the_hybrids_as_percent_of_its_mean": 13}, "atoms_in_HSE06": {"bonds_and_near_distances_that_change_most_Å_from_+1_to_0": ["Hf1–Ti1 4.323 → 4.076", "Hf2–Ti1 3.554 → 3.347", "Hf2–Hf1 3.760 → 3.590", "O5–Ti1 2.117 → 2.259", "Hf3–O6 2.385 → 2.245", "O2–Ti1 2.019 → 2.144", "O1–Ti1 1.949 → 2.027", "O3–Ti1 2.079 → 2.151", "O11–Hf1 2.033 → 2.102"], "shortest_distances_between_a_vacancy's_neighbours_Å": ["Hf–Ti 3.55 → 3.35 (3.31 in the perfect crystal)", "Hf–Hf 3.76 → 3.59 (3.41 in the perfect crystal)", "Hf–Ti 4.32 → 4.08 (3.91 in the perfect crystal)"], "columns": "atom | place at x = 0, in Å from the defect's middle | move to x = 1, in Å | moments at x = 0 and 1, in μB | Bader charges likewise", "nearest_atoms": ["Ti1 | -0.95 0.60 -0.17 | 0.14 -0.10 0.09 | 0.84 1.23 | 2.06 1.85", "O1 | 0.39 1.86 -0.82 | 0.03 0.06 -0.03 | 0.00 0.03 | -1.34 -1.36", "O2 | -2.36 1.60 0.87 | -0.01 0.00 0.04 | 0.02 0.02 | -1.38 -1.40", "O3 | -1.43 -0.93 -1.48 | 0.01 -0.04 -0.03 | 0.01 0.02 | -1.40 -1.41", "O4 | -0.01 1.07 1.66 | -0.03 0.00 0.07 | 0.01 0.02 | -1.36 -1.38", "O5 | -1.96 1.56 -1.77 | 0.02 -0.02 0.02 | 0.02 0.01 | -1.39 -1.40", "O6 | 2.90 -1.04 0.96 | 0.16 -0.03 0.07 | 0.00 0.03 | -1.43 -1.46", "Hf1 | 2.23 -2.28 -0.64 | -0.05 0.07 0.05 | 0.01 0.18 | 2.74 2.64", "Hf2 | 1.68 0.15 2.18 | 0.00 -0.05 -0.06 | 0.03 0.22 | 2.74 2.54", "O7 | -1.85 -1.07 1.08 | -0.02 -0.03 0.02 | 0.01 0.02 | -1.40 -1.40", "O8 | 1.32 -1.33 -2.26 | 0.03 -0.06 -0.07 | 0.00 0.02 | -1.38 -1.38", "O9 | 0.39 -3.10 -0.73 | 0.00 -0.04 -0.03 | 0.00 0.01 | -1.37 -1.38", "O10 | 0.53 -1.44 2.73 | 0.01 -0.03 0.01 | 0.00 0.01 | -1.37 -1.38", "Hf3 | 3.89 -2.57 2.51 | 0.00 0.01 -0.01 | 0.00 0.01 | 2.77 2.77", "O11 | 3.21 -3.67 -1.75 | -0.02 0.02 0.02 | 0.00 0.01 | -1.39 -1.40"]}, "curves_in_HSE06": {"columns": "x | Q in u½Å | the cell's energy in eV above its own minimum, of Ti_Hf–v_O(+1) | of Ti_Hf–v_O(0). Brackets mark a point that the curve leaves out, as one charge's electrons are changing their state there or before it, and a dash one that wasn't obtained.", "points": ["-1.73 | -4.83 | 2.604 | –", "-1.28 | -3.58 | 1.406 | –", "-0.85 | -2.37 | 0.607 | (2.090)", "-0.42 | -1.17 | 0.146 | 1.491", "0.00 | 0.00 | 0.000 | 0.770", "0.25 | 0.70 | 0.049 | 0.441", "0.50 | 1.39 | 0.196 | 0.199", "0.75 | 2.09 | 0.436 | 0.050", "1.00 | 2.79 | 0.767 | 0.000", "1.42 | 3.96 | 1.523 | 0.144", "1.85 | 5.16 | 2.574 | 0.605", "2.29 | 6.38 | 3.927 | 1.404", "2.74 | 7.66 | 5.660 | 2.604"]}, "host_crystal": {"primitive_cell_Å": ["5.1136 0.0000 -0.0068", "0.0000 5.1816 0.0000", "-0.8647 0.0000 5.2237"], "supercell_matrix": [[-1, 2, -1], [1, 2, 1], [2, -1, -1]], "nearest_image_Å": 12.4, "means_over_directions_in_r²SCAN": {"optical_permittivity": 4.55, "static_permittivity": 17.6, "mean_longitudinal_optical_phonon_meV": 83}, "masses_of_one_band_and_valley_in_HSE06": {"electron": {"density_of_states": 1.6, "harmonic_mean": 1.3}, "hole": {"density_of_states": 3.1, "harmonic_mean": 2.7}}}, "notes_on_the_results": {"notes_with_values_in_HSE06_unless_they_name_another_method": ["In r²SCAN the search's lowest Ti_Hf–v_O(0) had a net spin of 0 μB, but that method's values here are at HSE06's spin.", "In HSE06, DD-r²SCAN and HISS a second electron changes its orbital between the two states, so a real capture probably passes through an excited state."]}, "run_times": ["HSE06 relaxation and search for lower electronic states in our DFT code, 3 runs (143 atoms): 39 to 62 s each on one H100.", "HSE06 in our DFT code: both charges' relaxations, the points of both curves, and the searches for lower electronic states (143 atoms): 393 s on one H100.", "HSE06 relaxation of the perfect supercell, and band edges in the primitive cell, in our DFT code (144 atoms): 19 s on one H200.", "HSE06 electron–phonon couplings with the band edges in our DFT code (143 atoms): 234 s on one H100.", "DD-r²SCAN in our DFT code: both charges' relaxations, the points of both curves, and the searches for lower electronic states (143 atoms): 487 s on one H100.", "DD-r²SCAN relaxation of the perfect supercell, and band edges in the primitive cell, in our DFT code (144 atoms): 17 s on one H200.", "HISS in our DFT code: both charges' relaxations, the points of both curves, and the searches for lower electronic states (143 atoms): 480 s on one H100.", "HISS relaxation of the perfect supercell, and band edges in the primitive cell, in our DFT code (144 atoms): 49 s on one H200.", "r²SCAN in our DFT code: both charges' relaxations, the points of both curves, and the searches for lower electronic states (143 atoms): 1,889 s on 32 vCPUs (Intel Xeon 6975P-C).", "r²SCAN relaxation of the perfect supercell, and band edges in the primitive cell, in our DFT code (144 atoms): 20 s on 32 vCPUs (AMD EPYC)."]}